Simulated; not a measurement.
{"formula": "Sr2AgCl6", "space_group": "P2_1/c", "property": "Bader charges", "method": {"name": "r²SCAN+rVV10, with Bader's analysis of the density", "program": "our DFT code", "known_error": "In our tests on over 100 crystals, our DFT code's and VASP's mean charges of an element differed by 0.01 e in the median, and by about 0.3 e at most, in perchlorates, where our DFT code's match a calculation with all the electrons."}, "notes": ["Sites are numbered by element in the order of the structure's list, and are given only where an element's atoms differ by 0.05 e or more.", "A Bader charge is not an oxidation state: in a salt it's usually smaller, and in an alloy it also counts how the atoms share the space.", "Our own script averages the atoms' charges, and gives any maximum of the density on a bond between two like atoms of a non-metal or metalloid to those atoms.", "The remaining notes are on the crystal's structure and ground state.", "Without a U, the gap in r²SCAN+rVV10 of a compound with moments on an open d shell can be several times too narrow.", "r²SCAN+rVV10 can choose the wrong magnetic order, or give one to a crystal that really has none."], "caution": "The crystal's structure or ground state is in some doubt; see the notes after the results.", "values": {"mean_charges_e": {"Ag": 0.8, "Sr": 1.65, "Cl": -0.68}, "charges_of_unlike_sites_e": {"Cl1": -0.62, "Cl2": -0.78, "Cl3": -0.66}, "mean_basin_volumes_Å3": {"Ag": 16.1, "Sr": 18.3, "Cl": 29.1}}, "structure": {"cell": {"a": 6.32, "b": 7.904, "c": 11.027, "beta": 124.39}, "sites": [["Ag", "2a", 0, 0, 0], ["Sr", "4e", 0.2894, 0.1192, 0.7402], ["Cl", "4e", 0.1404, 0.0284, 0.2556], ["Cl", "4e", 0.224, 0.6737, 0.0586], ["Cl", "4e", 0.3884, 0.161, 0.0538]], "relaxed_in": "r²SCAN+rVV10", "starting_structure": "a calculated one from the Alexandria database"}, "ground_state": {"method": "r²SCAN+rVV10", "program": "our DFT code", "energy_above_hull_meV_per_atom": 14, "magnetic_order": "ferromagnetic", "kind_of_order_is_decided_in_this_method": false}, "notes_on_the_results": {"notes": ["The remaining notes are on the crystal's structure and ground state.", "The magnetic order is undecided, since the lowest states are too close to rank with confidence.", "The gap depends on the order: in r²SCAN+rVV10 and on the same k-points, another state, with opposed spins and no net moment, has a gap that is 0.07 eV wider."]}, "run_times": {"this_property": ["Our DFT code, r²SCAN+rVV10 single point with Bader charges (18 atoms, 80 k-points, spin-polarised): 41 s on 16 vCPUs (Intel Xeon)."]}}